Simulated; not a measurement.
{"formula": "Ti2PdCu2Zn2", "space_group": "R-3m", "property": "relaxed structure and formation energy", "method": {"name": "r²SCAN", "program": "dft", "known_error": "On alloys and other crystals with few anions or none in our tests, it missed measured formation enthalpies by 0.05 eV per atom and volumes by 1.5% on average. Its competing phases and elements may have used any of our builds. Put on one zero, their energies agreed within 0.13 meV per atom in nine of ten, but about one magnetic run in fifty ended in another state."}, "notes": ["A learned potential took the relaxation's first steps, and DFT finished it. No distortion of lower symmetry was looked for, except any that an order of spins or orbitals brings, so the crystal may be unstable against one.", "The hull is built from a list of measured and predicted phases of these elements, in the same method. Most of those were relaxed by a learned potential and then loosely by DFT, which in a few left the potential's cell as it was.", "In our tests the cohesive energies of 22 transition metals missed by 0.4 eV per atom on average, and a compound carries its elements' errors in proportion.", "The states at the Fermi level are averaged over about 0.1 eV.", "Our list of phases has no other structure of this formula, so none was compared.", "r²SCAN can give a metal moments that are too large, or that the real one lacks, and can choose the wrong order."], "caution": "Some of these results are doubtful; see the notes after them.", "values": {"formation_energy_eV_per_atom": -0.25, "energy_above_hull_meV_per_atom": 82, "cohesive_energy_eV_per_atom": 3.71, "band_gap_eV": 0.0, "states_at_fermi_level_per_eV_per_atom": 0.31, "unenhanced_sommerfeld_coefficient_mJ_per_K2_per_mol_of_atoms": 0.73, "density_g_per_cm3": 7.86, "volume_Å3_per_atom": 13.88, "magnetic_order": "antiferromagnetic", "kind_of_order_is_decided_in_this_method": true, "net_moment_μB_per_formula_unit": 0.0, "dimensions_of_bonding": 3, "is_polar": false, "nearest_neighbours_Å": {"Ti–Ti": 2.49, "Cu–Zn": 2.51, "Pd–Zn": 2.6}, "neighbours": {"Ti": "1 Ti at 2.49 Å, 6 Cu (3 at 2.65 and 3 at 2.89 Å), 4 Zn (3 at 2.66 and 1 at 2.68 Å) and 3 Pd at 3.07 Å", "Pd": "6 Zn at 2.60 Å, 2 Cu at 2.82 Å and 6 Ti at 3.07 Å", "Cu": "1 Zn at 2.51 Å, 3 Cu at 2.52 Å, 6 Ti (3 at 2.65 and 3 at 2.89 Å) and 1 Pd at 2.82 Å", "Zn": "1 Cu at 2.51 Å, 3 Pd at 2.60 Å, 4 Ti (3 at 2.66 and 1 at 2.68 Å) and 3 Zn at 2.98 Å"}, "lowest_mixture_of_other_formulas": [{"formula": "TiCu2Zn", "space_group": "Fm-3m", "share_of_atoms": 0.429, "formation_energy_eV_per_atom": -0.19, "structure_is_from": "the Materials Project"}, {"formula": "TiZn2", "space_group": "P6_3/mmc", "share_of_atoms": 0.214, "formation_energy_eV_per_atom": -0.29, "structure_is_from": "the Materials Project"}, {"formula": "TiPdCu", "space_group": "Pnma", "share_of_atoms": 0.214, "formation_energy_eV_per_atom": -0.456, "structure_is_by_analogy": true}, {"formula": "TiPd2Zn", "space_group": "I4/mmm", "share_of_atoms": 0.143, "formation_energy_eV_per_atom": -0.634, "structure_is_from": "Alexandria"}], "energy_above_that_mixture_meV_per_atom": 82}, "structure": {"cell": {"a": 4.266, "c": 18.49}, "sites": [["Ti", "6c", 0, 0, 0.4327], ["Pd", "3a", 0, 0, 0], ["Cu", "6c", 0, 0, 0.1523], ["Zn", "6c", 0, 0, 0.2879]], "relaxed_in": "r²SCAN", "before_relaxation": {"source": "a calculated one from the Alexandria database", "space_group": "R-3m", "cell": {"a": 4.311, "c": 18.704}, "sites": [["Ti", "6c", 0, 0, 0.4329], ["Pd", "3a", 0, 0, 0], ["Cu", "6c", 0, 0, 0.1522], ["Zn", "6c", 0, 0, 0.2881]]}}, "notes_on_the_results": {"notes": ["The formation energy is relative to ω-Ti (lower in r²SCAN than its usual form), fcc Pd (ferromagnetic in r²SCAN, unlike the real metal; the moments lower that metal by about 10 meV per Pd atom), fcc Cu and hcp Zn.", "In its magnetic order, a distortion strains the crystal by up to 0.4%, which is averaged out in the structure that is given."]}, "run_times": {"relaxation_and_ground_state": ["The learned potential PET-MAD, first guess at the structure, which DFT may not use (7 atoms): 11 s on 4 vCPUs (Intel Xeon).", "r²SCAN single point, 4 runs (7 atoms): from 8 s (500 k-points, light settings) to 15 s (784 k-points, spin-polarised, light settings) on 4 vCPUs (AMD EPYC), summing to 45 s.", "r²SCAN single point, 7 runs (spin-polarised): from 8 s (7 atoms, 1,323 k-points) to 31 s (14 atoms, 250 k-points, light settings) on 16 vCPUs, summing to 2.0 min.", "r²SCAN relaxation, 3 runs (spin-polarised): from 7 s (7 atoms, 392 k-points, 7 steps) to 36 s (14 atoms, 648 k-points, 5 steps) on 16 vCPUs, summing to 65 s.", "r²SCAN single point (7 atoms, 500 k-points, spin-polarised, light settings): 2.1 min on 4 vCPUs (Intel Xeon).", "r²SCAN single point, 3 runs (14 atoms, spin-polarised, light settings): from 16 s to 2.2 min (both of those: 392 k-points) on 16 vCPUs, summing to 3.2 min.", "r²SCAN single point with band energies (14 atoms, 648 k-points, bands at 358 k-points, spin-polarised): 46 s on 16 vCPUs (AMD EPYC).", "Together these used 2.1 vCPU-hours."]}}